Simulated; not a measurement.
{"formula": "Ba2VSe5", "space_group": "Cm", "property": "plasma frequency and Fermi velocity", "method": {"name": "r²SCAN+rVV10", "program": "The DFT code and BoltzTraP2 26.3.1", "known_error": "In our tests on 28 metals, its plasma frequencies missed the measured ones by 13% in the median and were mostly too high, most of all in the magnets Fe and FeSn, at 1.7 and 2.6 times the measured."}, "notes": ["BoltzTraP2 interpolated the bands from 642 irreducible k-points. The sums over the Fermi surface are at 300 K, without spin–orbit coupling. The plasma frequency is Drude's, unscreened. All electrons are taken to have one mean free path λ, which isn't calculated. Correlations that make electrons heavier are left out."], "caution": "Some of these results are doubtful; see the notes after them.", "values": {"plasma_frequency_eV": 1.76, "rms_fermi_velocity_1e5_m_per_s": 4.04, "resistivity_times_mean_free_path_1e-16_ohm_m2": 64.2, "lowest_plasma_frequency_eV": 0.18, "highest_plasma_frequency_eV": 2.98, "resistivity_times_mean_free_path_along_best_axis_1e-16_ohm_m2": 22.5, "resistivity_times_mean_free_path_along_worst_axis_1e-16_ohm_m2": null}, "structure": {"cell": {"a": 11.687, "b": 6.994, "c": 7.445, "beta": 128.43}, "sites": [["Ba", "2a", 0, 0, 0], ["Ba", "2a", 0.4942, 0, 0.5013], ["V", "2a", 0.1887, 0, 0.6472], ["Se", "2a", 0.9485, 0, 0.4134], ["Se", "4b", 0.2535, 0.2032, 0.9767], ["Se", "4b", 0.2518, 0.2519, 0.5159]], "relaxed_in": "r²SCAN+rVV10", "starting_structure": "a calculated one from the Alexandria database"}, "ground_state": {"method": "r²SCAN+rVV10", "program": "dft", "energy_above_hull_meV_per_atom": 105, "magnetic_order": "none"}, "notes_on_the_results": {"notes": ["The plasma frequency is 2.98 eV along b, 0.64 at 3° from c and 0.18 at 3° from the normal to the bc plane, with a root mean square of 1.76. On their own k-mesh, these sums have 0.22 states per eV and atom at the Fermi level.", "The resistivity times λ is 22.5 × 10⁻¹⁶ Ω m² along b, 472 at 3° from c and 5500 at 3° from the normal to the bc plane, with a harmonic mean of 64.2. A product of over 999 isn't given as a value, since it is only rough, and the k-mesh's noise can make it far too low.", "A plasma frequency under 0.2 eV may be mostly the k-mesh's noise.", "Its free electrons move almost only along one direction. Such a metal often opens a gap by a Peierls distortion, which needs a larger cell or less symmetry than the relaxation allows."]}, "run_times": {"this_property": ["r²SCAN+rVV10 single point with band energies, 5 runs (8 atoms, 192 k-points): from 15 s (bands at 86 k-points) to 39 s (bands at 642 k-points) on 16 vCPUs (AMD EPYC), summing to 2.4 min.", "BoltzTraP2, band interpolation and Boltzmann transport, 3 runs (8 atoms, 3 bands): from 2 s (86 irreducible k-points) to 3 s (642 irreducible k-points) on 4 vCPUs (Intel Xeon), summing to 8 s.", "Together these used 39 vCPU-minutes."]}}